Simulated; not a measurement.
{"formula": "MnFe2", "space_group": "Cmcm", "property": "Bader charges", "method": {"name": "r²SCAN, with Bader's analysis of the density", "program": "our DFT code", "known_error": "In our tests on over 100 crystals, our DFT code's and VASP's mean charges of an element differed by 0.01 e in the median, and by about 0.3 e at most, in perchlorates, where our DFT code's match a calculation with all the electrons."}, "notes": ["Sites are numbered by element in the order of the structure's list, and are given only where an element's atoms differ by 0.05 e or more.", "A Bader charge is not an oxidation state: in a salt it's usually smaller, and in an alloy it also counts how the atoms share the space.", "Our own script averages the atoms' charges, and gives any maximum of the density on a bond between two like atoms of a non-metal or metalloid to those atoms.", "Electrons between the atoms, as in an electride, count as an atom's unless the density has a maximum there.", "The remaining notes are on the crystal's structure and ground state.", "r²SCAN puts the magnetic metals Cr, Fe and Co too low in energy beside many of their compounds, so one that has been made can seem unstable, most of all where that element is among its competing phases.", "r²SCAN can give a metal moments that are too large, or that the real one lacks, and can choose the wrong order.", "r²SCAN's large moments on Mn made several metals' volumes over 5% too large in our tests."], "values": {"mean_charges_e": {"Mn": 0.23, "Fe": -0.12}, "charges_of_unlike_sites_e": {"Fe1": -0.18, "Fe2": -0.05}, "mean_basin_volumes_Å3": {"Mn": 12.5, "Fe": 13.0}}, "structure": {"cell": {"a": 3.711, "b": 11.027, "c": 3.758}, "sites": [["Mn", "4c", 0, 0.0813, 0.25], ["Fe", "4c", 0, 0.4055, 0.25], ["Fe", "4c", 0, 0.7498, 0.25]], "relaxed_in": "r²SCAN", "starting_structure": "a calculated one from the Alexandria database"}, "ground_state": {"method": "r²SCAN", "program": "our DFT code", "energy_above_hull_meV_per_atom": 98, "magnetic_order": "antiferromagnetic"}, "run_times": {"this_property": ["Our DFT code, r²SCAN single point with Bader charges (12 atoms, 576 k-points, spin-polarised): 67 s on 16 vCPUs (AMD EPYC)."]}}